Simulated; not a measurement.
{"molecule": "Fe(C2Me2)(CO)3", "what": "How (2-butyne)tricarbonyliron ionises, takes up an electron and breaks into ions, in the gas", "formula": "C7H6FeO3", "ligands": {"C2Me2": "2-butyne", "CO": "carbonyl"}, "about": "Each species is calculated as one molecule in vacuum, in its lowest form found. Molecules are chosen to fill series, and some have never been made.", "series": ["The ions of M(C2Me2)(CO)3, in the gas", "The ions of Fe(CO)3L (L neutral), in the gas", "Ions by the loss of C2Me2 from M(C2Me2)(CO)3, in the gas", "Ions by the loss of L from Fe(CO)3L (L neutral), in the gas", "Ions by the loss of CO from M(C2Me2)(CO)3, in the gas", "Ions by the loss of CO from Fe(CO)3L (L neutral), in the gas"], "method": {"program": "PySCF 2.15.1, with density fitting. Our own code converges most of its orbitals, by direct minimisation, moves the atoms, and does some of its sums in a faster order.", "structures": "Relaxed in ωB97X-D3(BJ) and def2-TZVP (def2-SVP on C and H past 12 atoms), with core potentials beyond Kr, and with diffuse s and p functions for an anion. Differences of its forces gave the harmonic vibrations. Hirshfeld's charges and spins rest on spherical, spin-restricted Hartree–Fock atoms in their ground configurations, with fractional fillings.", "search": "A neutral's shapes, conformers and spins were searched with the learned potential OrbMol-v2, and then with DFT. Each ion was relaxed in its likely spins, first in def2-SVP, from the neutral's structure, from forms that the potential proposed and, with up to 8 atoms, from stretched and bent ones. It's the lowest form that any start reached, even if its bonds changed. Other isomers weren't searched for, and may lie lower.", "energies": "Differences of single points on those structures, with all electrons and scalar relativity (X2C), in x2c-TZVPPall with diffuse s, p and d functions (on H, x2c-TZVPall with a diffuse s). Each electronic state is the lowest found in ωB97X-D3(BJ), and the other methods start from it. Open shells are unrestricted, and so is a singlet where that was found to lower it. The main method is ωB97M-V, whose VV10 term is added after convergence, and B2GP-PLYP is a double hybrid. Each species has the spin that is lowest in ωB97M-V, unless all three other functionals put another lower. PBE0, and r²SCAN more so, tend to spread a hole or an extra electron too widely, which makes such ions too stable. An anion counts only if it holds its electron, in ωB97M-V and at its own structure, since the energy of one that doesn't depends on the basis.", "shared_terms": "Every method's value includes the same spin–orbit shift, from two-component X2C with Boettger's screening, in a split-valence basis, with 30% exact and 70% non-collinear Slater exchange, whose spin part is scaled where a transition metal's spin would otherwise change. In tests that scaling itself lowered a state by up to 0.14 eV (2% of an ionisation energy), and which states had it isn't recorded. The shift can also miss much of a degenerate level's lowering, which matters most in small radicals of heavy metals. Adiabatic values and thresholds are for 0 K, with the same unscaled zero-point energies. Vertical ones have none. An affinity is positive where the anion lies below the neutral.", "neutrals_whose_search_was_refined_in_PBE0-D3(BJ)_in_dft": ["Fe(C2Me2)(CO)3", "Fe(CO)3", "MeC≡CMe", "CO"]}, "checks_against_measurements": ["On 24 measured vertical ionisation energies of transition metals' compounds (d⁰ and d¹⁰ halides and oxides, metallocenes and two carbonyls), ωB97M-V is off by a mean of 0.22 eV (2.3%), which passes the limit of 5% that was set beforehand, as do its trends. It had no case like this one, so this counts as unchecked.", "On 23 measured adiabatic ionisation energies of transition metals' compounds (small oxides, carbonyls, Cp compounds and three monofluorides), ωB97M-V is off by a mean of 0.22 eV (2.9%), which passes the limit of 5% that was set beforehand, as do its trends. It had no case like this one, so this counts as unchecked.", "On 36 measured adiabatic electron affinities of transition metals' compounds (mostly oxides and carbonyls, with only two halides), ωB97M-V is off by a mean of 0.20 eV (9.8%), which passes the limit of 12% that was set beforehand, as do its trends. It had no case like this one, so this counts as unchecked.", "On 14 measured vertical detachment energies (two thirds of them of metal halides' closed-shell anions), ωB97M-V is off by a mean of 0.13 eV (2.7%), but that is too few to judge. It gave no value for 1 more. Its mean signed error is -2.0%, and its largest is 0.22 eV. Its differences between related molecules are 17% off, and 5 of the 5 that are clearly not zero have the right sign. The other methods' mean errors are PBE0-D3(BJ) 11.1% on 14, r²SCAN-D4 15.0% on 14, B2GP-PLYP-D3(BJ) 5.4% on 14, CCSD(T) 1.2% on 14.", "On 16 measured thresholds of dissociative ionisation (of halomethanes, three hydrides and three carbonyls), ωB97M-V is off by a mean of 0.25 eV (2.1%), which passes the limit of 3% that was set beforehand, as do its trends. It had no case like this one, so this counts as unchecked.", "Vertical affinities and the other thresholds have no check of their own."], "check_of_the_search": "120 of these molecules, of up to 25 atoms, were drawn at random and calculated again from other starts, with twice the search. Of 63 main-group ones, 59 kept their ionisation energies and adiabatic affinity within 0.05 eV (about 0.5% of an ionisation energy), and in 1 a value changed by over 0.2 eV or only one search found the ion. Of 57 with a transition metal, 54 kept their ionisation energies and adiabatic affinity within 0.05 eV (about 0.5% of an ionisation energy), and in none a value changed by over 0.2 eV or only one search found the ion.", "check_in_a_second_code": "Psi4 1.11 repeated ωB97M-V's single points for 56 small molecules drawn at random, from its own first guess and with no search for the electronic state. Of 99 adiabatic ionisation energies and affinities, 88 agree within 0.02 eV (about 0.2% of an ionisation energy, or 1% of an affinity), and 9 differ by over 0.1 eV. In 8 of those Psi4's total energies are the higher, as they would be if it stopped in a higher state. The median difference is 0.3 meV. ", "doubts": ["Some of these results are doubtful; see the notes after them."], "ionisation": {"vertical_ionisation_energy": {"eV": {"ωB97M-V": 7.97, "PBE0-D3(BJ)": 8.05, "r²SCAN-D4": 8.23, "B2GP-PLYP-D3(BJ)": 8.94}, "agreement": "They agree on its sign, and span 0.97 eV (12% of ωB97M-V's).", "of_which_eV": {"spin–orbit": 0.0}}, "adiabatic_ionisation_energy": {"eV": {"ωB97M-V": 6.65, "PBE0-D3(BJ)": 7.09, "r²SCAN-D4": 8.01, "B2GP-PLYP-D3(BJ)": 8.51}, "agreement": "They agree on its sign, and span 1.86 eV (28% of ωB97M-V's).", "of_which_eV": {"zero-point": -0.11, "spin–orbit": 0.0}}, "the_ion's_relaxation_from_the_neutral's_structure_in_ωB97M-V_eV": -1.21, "the_orbital_that_is_emptied_in_ωB97M-V": {"percent_on": {"Fe 3d": 75, "C 2p": 13, "O 2p": 9}, "rms_radius_Å": 1.3, "without_that_electron_it_is_a": "doublet"}}, "attachment": {"vertical_electron_affinity": {"eV": {"ωB97M-V": 1.02, "PBE0-D3(BJ)": 1.23, "r²SCAN-D4": 1.25, "B2GP-PLYP-D3(BJ)": 0.11}, "agreement": "They agree on its sign, and span 1.14 eV (112% of ωB97M-V's).", "of_which_eV": {"spin–orbit": 0.0}}, "adiabatic_electron_affinity": {"eV": {"ωB97M-V": 1.37, "PBE0-D3(BJ)": 1.57, "r²SCAN-D4": 1.66, "B2GP-PLYP-D3(BJ)": 0.24}, "agreement": "They agree on its sign, and span 1.42 eV (104% of ωB97M-V's).", "of_which_eV": {"zero-point": 0.06, "spin–orbit": 0.0}}, "anion's_vertical_detachment_energy": {"eV": {"ωB97M-V": 1.67, "PBE0-D3(BJ)": 1.89, "r²SCAN-D4": 1.91, "B2GP-PLYP-D3(BJ)": 0.58}, "agreement": "They agree on its sign, and span 1.33 eV (80% of ωB97M-V's).", "of_which_eV": {"spin–orbit": 0.0}}, "the_ion's_relaxation_from_the_neutral's_structure_in_ωB97M-V_eV": -0.29, "the_extra_electron's_orbital_in_the_relaxed_anion_in_ωB97M-V": {"percent_on": {"Fe 3d": 63, "C 2p": 18, "C 2s": 10, "beyond the free atoms' filled and partly filled shells": 5}, "rms_radius_Å": 1.5, "without_that_electron_it_is_a": "singlet"}}, "breaking": {"a_threshold_is": "The least energy that an electron has to bring, for two parts at rest in their lowest forms. An ion can appear later than that, since no barrier or rate of breaking is calculated, and attachment happens only at the molecule's resonances, which aren't calculated either. A negative threshold means that the step gives out energy. To break a bond into neutrals or an ion pair, an electron usually has to excite the molecule first, which can take several eV more than the energy given. Only the breaks that are listed were calculated, and another, such as one within a ligand or the loss of H2 or HX, may need less.", "breaks": [{"parts": [{"species": "Fe(CO)3", "name": "tricarbonyliron", "spins": {"Fe(CO)3": "triplet", "Fe(CO)3⁺": "quartet", "Fe(CO)3⁻": "doublet"}, "in_ωB97M-V_eV": {"adiabatic ionisation energy": 6.62, "adiabatic electron affinity": 1.36}}, {"species": "MeC≡CMe", "name": "2-butyne", "spins": {"MeC≡CMe": "singlet", "MeC≡CMe⁺": "doublet"}, "in_ωB97M-V_eV": {"adiabatic ionisation energy": 9.22}, "notes": ["No form of MeC≡CMe⁻ was found that holds its electron and lies less than 1 eV above MeC≡CMe, in ωB97X-D3(BJ) and without zero-point energy."]}], "thresholds": [{"bond dissociation energy at 0 K": "Fe(C2Me2)(CO)3 → Fe(CO)3 + MeC≡CMe", "eV": {"ωB97M-V": 1.63, "PBE0-D3(BJ)": 1.72, "r²SCAN-D4": 2.11, "B2GP-PLYP-D3(BJ)": 2.92}, "agreement": "They agree on its sign, and span 1.29 eV (79% of ωB97M-V's).", "of_which_eV": {"zero-point": -0.11, "spin–orbit": 0.0}}, {"dissociative ionisation": "e⁻ + Fe(C2Me2)(CO)3 → Fe(CO)3⁺ + MeC≡CMe + 2 e⁻", "eV": {"ωB97M-V": 8.25, "PBE0-D3(BJ)": 8.77, "r²SCAN-D4": 9.95, "B2GP-PLYP-D3(BJ)": 10.23}, "agreement": "They agree on its sign, and span 1.98 eV (24% of ωB97M-V's).", "of_which_eV": {"zero-point": -0.14, "spin–orbit": 0.0}, "dissociation_energy_of_Fe(C2Me2)(CO)3⁺_into_these_in_ωB97M-V_eV": 1.61}, {"dissociative ionisation": "e⁻ + Fe(C2Me2)(CO)3 → Fe(CO)3 + MeC≡CMe⁺ + 2 e⁻", "eV": {"ωB97M-V": 10.85, "PBE0-D3(BJ)": 10.83, "r²SCAN-D4": 11.09, "B2GP-PLYP-D3(BJ)": 12.27}, "agreement": "They agree on its sign, and span 1.44 eV (13% of ωB97M-V's).", "of_which_eV": {"zero-point": -0.22, "spin–orbit": 0.0}, "dissociation_energy_of_Fe(C2Me2)(CO)3⁺_into_these_in_ωB97M-V_eV": 4.21}, {"dissociative attachment": "e⁻ + Fe(C2Me2)(CO)3 → Fe(CO)3⁻ + MeC≡CMe", "eV": {"ωB97M-V": 0.28, "PBE0-D3(BJ)": 0.14, "r²SCAN-D4": 0.2, "B2GP-PLYP-D3(BJ)": 1.44}, "agreement": "They agree on its sign, and span 1.30 eV (464% of ωB97M-V's).", "of_which_eV": {"zero-point": -0.12, "spin–orbit": 0.0}, "dissociation_energy_of_Fe(C2Me2)(CO)3⁻_into_these_in_ωB97M-V_eV": 1.65}, {"ion pair": "e⁻ + Fe(C2Me2)(CO)3 → Fe(CO)3⁻ + MeC≡CMe⁺ + e⁻", "eV": {"ωB97M-V": 9.5, "PBE0-D3(BJ)": 9.25, "r²SCAN-D4": 9.18, "B2GP-PLYP-D3(BJ)": 10.79}, "agreement": "They agree on its sign, and span 1.61 eV (17% of ωB97M-V's).", "of_which_eV": {"zero-point": -0.22, "spin–orbit": 0.0}}]}, {"parts": [{"species": "Fe(C2Me2)(CO)2", "name": "(2-butyne)dicarbonyliron", "spins": {"Fe(C2Me2)(CO)2": "triplet", "Fe(C2Me2)(CO)2⁺": "quartet", "Fe(C2Me2)(CO)2⁻": "doublet"}, "in_ωB97M-V_eV": {"adiabatic ionisation energy": 6.44, "adiabatic electron affinity": 1.3}}, {"species": "CO", "name": "carbon monoxide", "spins": {"CO": "singlet", "CO⁺": "doublet"}, "in_ωB97M-V_eV": {"adiabatic ionisation energy": 14.21}, "notes": ["No form of CO⁻ was found that holds its electron and lies less than 1 eV above CO, in ωB97X-D3(BJ) and without zero-point energy."]}], "thresholds": [{"bond dissociation energy at 0 K": "Fe(C2Me2)(CO)3 → Fe(C2Me2)(CO)2 + CO", "eV": {"ωB97M-V": 1.06, "PBE0-D3(BJ)": 1.27, "r²SCAN-D4": 1.89, "B2GP-PLYP-D3(BJ)": 2.9}, "agreement": "They agree on its sign, and span 1.84 eV (174% of ωB97M-V's).", "of_which_eV": {"zero-point": -0.13, "spin–orbit": 0.0}}, {"dissociative ionisation": "e⁻ + Fe(C2Me2)(CO)3 → Fe(C2Me2)(CO)2⁺ + CO + 2 e⁻", "eV": {"ωB97M-V": 7.5, "PBE0-D3(BJ)": 7.93, "r²SCAN-D4": 8.95, "B2GP-PLYP-D3(BJ)": 9.52}, "agreement": "They agree on its sign, and span 2.02 eV (27% of ωB97M-V's).", "of_which_eV": {"zero-point": -0.15, "spin–orbit": 0.0}, "dissociation_energy_of_Fe(C2Me2)(CO)3⁺_into_these_in_ωB97M-V_eV": 0.85}, {"dissociative ionisation": "e⁻ + Fe(C2Me2)(CO)3 → Fe(C2Me2)(CO)2 + CO⁺ + 2 e⁻", "eV": {"ωB97M-V": 15.28, "PBE0-D3(BJ)": 15.25, "r²SCAN-D4": 15.72, "B2GP-PLYP-D3(BJ)": 16.93}, "agreement": "They agree on its sign, and span 1.68 eV (11% of ωB97M-V's).", "of_which_eV": {"zero-point": -0.13, "spin–orbit": 0.0}, "dissociation_energy_of_Fe(C2Me2)(CO)3⁺_into_these_in_ωB97M-V_eV": 8.63}, {"dissociative attachment": "e⁻ + Fe(C2Me2)(CO)3 → Fe(C2Me2)(CO)2⁻ + CO", "eV": {"ωB97M-V": -0.24, "PBE0-D3(BJ)": -0.16, "r²SCAN-D4": 0.06, "B2GP-PLYP-D3(BJ)": 1.34}, "agreement": "They disagree on its sign, and span 1.58 eV (658% of ωB97M-V's).", "of_which_eV": {"zero-point": -0.15, "spin–orbit": 0.0}, "dissociation_energy_of_Fe(C2Me2)(CO)3⁻_into_these_in_ωB97M-V_eV": 1.13}, {"ion pair": "e⁻ + Fe(C2Me2)(CO)3 → Fe(C2Me2)(CO)2⁻ + CO⁺ + e⁻", "eV": {"ωB97M-V": 13.97, "PBE0-D3(BJ)": 13.81, "r²SCAN-D4": 13.89, "B2GP-PLYP-D3(BJ)": 15.37}, "agreement": "They agree on its sign, and span 1.56 eV (11% of ωB97M-V's).", "of_which_eV": {"zero-point": -0.14, "spin–orbit": 0.0}}]}], "notes": ["In ωB97M-V the lowest dissociative ionisation here is e⁻ + Fe(C2Me2)(CO)3 → Fe(C2Me2)(CO)2⁺ + CO + 2 e⁻, at 7.50 eV. It's the lowest in the other methods too.", "In ωB97M-V the lowest dissociative attachment here is e⁻ + Fe(C2Me2)(CO)3 → Fe(C2Me2)(CO)2⁻ + CO, at -0.24 eV. It's the lowest in the other methods too."]}, "structures": [{"species": "Fe(C2Me2)(CO)3", "spin": "singlet", "in_ωB97X-D3(BJ)": {"parts": [{"part": "Fe", "count": 1, "Hirshfeld_charge_e": 0.02}, {"part": "C2Me2", "count": 1, "distances_Å": {"Fe–C": [1.854, 1.854]}, "Hirshfeld_charge_e": -0.01}, {"part": "CO", "count": 1, "distances_Å": {"Fe–C": 1.769}, "Hirshfeld_charge_e": 0.0}, {"part": "CO", "count": 2, "distances_Å": {"Fe–C": 1.807}, "Hirshfeld_charge_e": -0.01}], "angles_degrees": {"C–Fe–C": [94, 108], "C–Fe–C2Me2": [117, 119]}, "zero_point_energy_eV": 3.067, "atoms_Å": "Fe 0.000 0.000 0.000; C -1.172 0.205 -2.968; C -0.362 -0.237 -1.803; C 0.589 -1.052 -1.409; C 1.534 -2.111 -1.846; H -1.399 1.280 -2.920; H -2.135 -0.331 -2.957; H -0.672 -0.017 -3.925; H 1.727 -2.070 -2.931; H 1.095 -3.097 -1.619; H 2.490 -2.051 -1.307; C -1.139 -0.795 1.096; O -1.899 -1.373 1.725; C -0.711 1.644 0.238; O -1.153 2.695 0.309; C 1.412 -0.180 1.114; O 2.350 -0.315 1.751"}}, {"species": "Fe(C2Me2)(CO)3⁺", "spin": "quartet", "⟨S²⟩_in_ωB97M-V": 3.79, "spins_relaxed": ["doublet", "quartet"], "electronic_energies_of_other_low_spins_over_this_one_eV": {"doublet": {"ωB97M-V": 0.28, "PBE0-D3(BJ)": 0.16, "r²SCAN-D4": -0.16, "B2GP-PLYP-D3(BJ)": -0.02}}, "starts_relaxed": {"by the learned potential": 48, "by DFT": 6}, "in_ωB97X-D3(BJ)": {"parts": [{"part": "Fe", "count": 1, "Hirshfeld_charge_e": 0.16, "Hirshfeld_spin": 2.75}, {"part": "C2Me2", "count": 1, "distances_Å": {"Fe–C": [2.199, 2.269]}, "Hirshfeld_charge_e": 0.32, "Hirshfeld_spin": 0.1}, {"part": "CO", "count": 1, "distances_Å": {"Fe–C": 2.045}, "Hirshfeld_charge_e": 0.19, "Hirshfeld_spin": 0.07}, {"part": "CO", "count": 1, "distances_Å": {"Fe–C": 2.031}, "Hirshfeld_charge_e": 0.18, "Hirshfeld_spin": 0.06}, {"part": "CO", "count": 1, "distances_Å": {"Fe–C": 1.982}, "Hirshfeld_charge_e": 0.15, "Hirshfeld_spin": 0.03}], "angles_degrees": {"C–Fe–C": [107, 108, 112], "C–Fe–C2Me2": [108, 109, 113]}, "zero_point_energy_eV": 2.954, "atoms_Å": "Fe 0.000 0.000 0.000; C -0.851 -3.159 0.097; C -1.377 -1.799 -0.122; C -2.032 -0.778 -0.320; C -3.027 0.278 -0.591; H -0.361 -3.249 1.077; H -0.138 -3.443 -0.690; H -1.694 -3.866 0.069; H -2.981 0.591 -1.645; H -2.878 1.162 0.047; H -4.034 -0.119 -0.392; C -0.052 1.109 1.718; O -0.107 1.701 2.671; C 0.157 1.175 -1.649; O 0.209 1.807 -2.577; C 1.628 -1.129 0.065; O 2.538 -1.791 0.095"}}, {"species": "Fe(C2Me2)(CO)3⁻", "spin": "doublet", "⟨S²⟩_in_ωB97M-V": 0.8, "starts_relaxed": {"by the learned potential": 24, "by DFT": 2}, "in_ωB97X-D3(BJ)": {"parts": [{"part": "Fe", "count": 1, "Hirshfeld_charge_e": -0.09, "Hirshfeld_spin": 0.99}, {"part": "C2Me2", "count": 1, "distances_Å": {"Fe–C": [1.941, 1.942]}, "Hirshfeld_charge_e": -0.32, "Hirshfeld_spin": 0.06}, {"part": "CO", "count": 1, "distances_Å": {"Fe–C": 1.814}, "Hirshfeld_charge_e": -0.17, "Hirshfeld_spin": -0.01}, {"part": "CO", "count": 2, "distances_Å": {"Fe–C": 1.774}, "Hirshfeld_charge_e": -0.21, "Hirshfeld_spin": -0.02}], "angles_degrees": {"C–Fe–C": [100, 101, 107], "C–Fe–C2Me2": [110, 118]}, "zero_point_energy_eV": 3.007, "atoms_Å": "Fe 0.000 0.000 0.000; C -1.154 0.193 -3.049; C -0.342 -0.270 -1.891; C 0.599 -1.068 -1.508; C 1.569 -2.111 -1.940; H -1.077 1.288 -3.168; H -2.224 -0.027 -2.886; H -0.850 -0.280 -4.003; H 1.535 -2.300 -3.031; H 1.369 -3.065 -1.423; H 2.599 -1.822 -1.672; C -1.236 -0.926 0.953; O -2.040 -1.546 1.514; C -0.617 1.651 0.193; O -1.048 2.730 0.273; C 1.418 -0.148 1.053; O 2.366 -0.286 1.715"}}], "notes_on_the_results": {"doubts": ["ωB97M-V lies 0.51 eV outside the other functionals' range for e⁻ + Fe(C2Me2)(CO)3 → Fe(CO)3⁺ + MeC≡CMe + 2 e⁻ (and over 0.3 eV for the adiabatic ionisation energy and 1 more threshold), so the main value is unsure. In smaller compounds of transition metals where it did so, CCSD(T) usually lay towards the others.", "The double hybrid lies 1.39 eV outside the other functionals' range for e⁻ + Fe(C2Me2)(CO)3 → Fe(C2Me2)(CO)2⁻ + CO⁺ + e⁻ (and over 0.6 eV for the vertical ionisation energy, the vertical electron affinity, the anion's vertical detachment energy, the adiabatic electron affinity and 7 more thresholds). Either side may be wrong, as where one determinant describes a species badly.", "The methods disagree on the spin of Fe(C2Me2)(CO)3⁺: the doublet is lower in r²SCAN-D4 and B2GP-PLYP-D3(BJ), by up to 0.16 eV. The relaxed Fe(C2Me2)(CO)3⁺ is taken as the quartet in every method.", "In the reference determinant of B2GP-PLYP-D3(BJ), Fe(C2Me2)(CO)3⁻ is a mixture of spins (⟨S²⟩ is 1.82, against 0.75 for a pure doublet), which makes B2GP-PLYP-D3(BJ) less sure.", "In the reference determinant of B2GP-PLYP-D3(BJ), Fe(CO)3 is a mixture of spins (⟨S²⟩ is 2.40, against 2.00 for a pure triplet), which makes B2GP-PLYP-D3(BJ) less sure.", "The methods disagree on the spin of Fe(CO)3⁻: the quartet is lower in B2GP-PLYP-D3(BJ), by up to 0.21 eV. The relaxed Fe(CO)3⁻ is taken as the doublet in every method.", "In the reference determinant of B2GP-PLYP-D3(BJ), Fe(CO)3⁻ is a mixture of spins (⟨S²⟩ is 1.69, against 0.75 for a pure doublet), which makes B2GP-PLYP-D3(BJ) less sure.", "In the reference determinant of B2GP-PLYP-D3(BJ), Fe(C2Me2)(CO)2 is a mixture of spins (⟨S²⟩ is 2.56, against 2.00 for a pure triplet), which makes B2GP-PLYP-D3(BJ) less sure.", "In ωB97M-V, Fe(C2Me2)(CO)2⁻ is a mixture of spins (⟨S²⟩ is 0.97, against 0.75 for a pure doublet), and no energy is corrected for that.", "In the reference determinant of B2GP-PLYP-D3(BJ), Fe(C2Me2)(CO)3⁻ at the neutral's structure is a mixture of spins (⟨S²⟩ is 1.68, against 0.75 for a pure doublet), which makes B2GP-PLYP-D3(BJ) less sure."]}, "run_times": ["ωB97X-D3(BJ) relaxations of a neutral species, with its vibrations, and its single points in four functionals and with spin–orbit coupling, and its ions at that structure, its Hartree–Fock orbitals and its dipole in small fields, in PySCF, 3 runs (7 to 17 atoms): 1,096 to 2,177 s each on 8 vCPUs (AMD EPYC).", "search over the ions' shapes, conformers and spins, with the learned potential OrbMol-v2, 4 runs (7 to 17 atoms): 36 to 123 s each on 4 vCPUs (AMD EPYC).", "ωB97X-D3(BJ) relaxations of a cation, with its vibrations, and its single points in four functionals and with spin–orbit coupling, in PySCF, 3 runs (7 to 17 atoms): 1,305 to 3,313 s each on 8 vCPUs (AMD EPYC).", "ωB97X-D3(BJ) relaxations of an anion, with its vibrations, and its single points in four functionals and with spin–orbit coupling, in PySCF, 3 runs (7 to 17 atoms): 1,476 to 3,032 s each on 8 vCPUs (AMD EPYC).", "ωB97X-D3(BJ) relaxations of a neutral species, with its vibrations, and its single points in four functionals and with spin–orbit coupling, and its ions at that structure, its Hartree–Fock orbitals and its dipole in small fields, in PySCF, 2 runs (2 to 10 atoms): 21 to 196 s each on 4 vCPUs (AMD EPYC).", "ωB97X-D3(BJ) relaxations of a cation, with its vibrations, and its single points in four functionals and with spin–orbit coupling, in PySCF, 2 runs (2 to 10 atoms): 26 to 349 s each on 4 vCPUs (AMD EPYC).", "ωB97X-D3(BJ) relaxations of an anion, in PySCF, 2 runs (2 to 10 atoms): 14 to 78 s each on 4 vCPUs (AMD EPYC).", "search over shapes, conformers and spins, with the learned potential OrbMol-v2 (15 atoms): 89 s on 4 vCPUs (AMD EPYC)."]}